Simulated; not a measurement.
{"formula": "Cr6AlGe", "space_group": "Pm-3", "property": "optical response and colour of a metal", "method": {"name": "r²SCAN", "program": "dft", "known_error": "In our tests on 21 metals, its reflectance near 633 nm missed the measured one by 4 percentage points in the median, but by 19 to 28 in copper, TiN and AuAl₂, and in an earlier test by 38 in VN."}, "notes": ["The spectrum is that of independent particles, without local fields or spin–orbit coupling. The free electrons' damping isn't calculated, but taken as 0.1 eV. The transitions between bands are smeared by 0.1 eV, and their lifetimes, which would smooth peaks and dips, are left out.", "A reflectance is a flat surface's at normal incidence, and the colour is that of its mirror reflection in daylight. They and ε are means over polarisations. The film is free-standing and has that mean ε, and the sunlight is AM1.5G. The sphere is far smaller than the wavelength, and a value for a range is a mean over photon energy.", "These are the figures of the magnetic order that is given, and can change much with that order. The plasma energy and colour can be far off if the moments are false. Its magnetic order, with its orbitals, has less symmetry than the structure, and so adds to any difference between polarisations. Domains, or warmth, would average that part out.", "The lowest plasmon is taken as the first energy at which ε₁ rises through zero with an ε₂ under 2, or under 5 if that zero is sharp. The strongest peak of energy loss can lie far higher. Over 8 eV ε₁ often grazes zero, so the plasmon can be many eV wide, and another zero could have counted. Its energy hasn't been tested against measurement.", "The remaining notes are on the crystal's structure and ground state.", "r²SCAN puts the magnetic metals Cr, Fe and Co too low in energy beside many of their compounds, so one that has been made can seem unstable, most of all where that element is among its competing phases.", "r²SCAN can give a metal moments that are too large, or that the real one lacks, and can choose the wrong order."], "caution": "The crystal's structure or ground state is in some doubt; see the notes after the results.", "values": {"unscreened_plasma_energy_of_free_electrons_eV": 2.16, "lowest_plasmon_eV": 19.64, "interband_onset_eV": null, "reflectance_percent": {"450 nm": 53, "550 nm": 52, "633 nm": 54, "650 nm": 53}, "permittivity_at_633_nm": {"ε1": 8.7, "ε2": 26}, "interband_ε2": {"0.5 eV": 73, "0.75 eV": 36, "1 eV": 22, "1.25 eV": 27, "1.5 eV": 28, "2 eV": 25, "3 eV": 23, "5 eV": 10}, "colour_CIELAB": {"L*": 78, "a*": 1, "b*": 0, "C*": 1}, "sunlight_absorbed_by_an_opaque_piece_percent": 46, "daylight_through_a_10_nm_film_percent": 19, "width_of_hyperbolic_range_eV": null, "absorption_of_a_small_sphere_in_water_um2_per_um3": {"400 to 700 nm": 9.6, "700 to 1350 nm": 3.7}, "mean_interband_ε2_from_800_to_2500_nm": 34}, "structure": {"cell": {"a": 4.715}, "sites": [["Cr", "6f", 0.25, 0, 0.5], ["Al", "1a", 0, 0, 0], ["Ge", "1b", 0.5, 0.5, 0.5]], "relaxed_in": "r²SCAN", "starting_structure": "a guess, made by putting other elements into another crystal's structure, and relaxing or resizing it with learned potentials"}, "ground_state": {"method": "r²SCAN", "program": "dft", "energy_above_hull_meV_per_atom": 99, "magnetic_order": "antiferromagnetic"}, "notes_on_the_results": {"notes": ["The mean ε₁ first rises through zero at 0.21 eV, but with an ε₂ of 64 that is too damped to count as a plasmon. The lowest zero that is sharp, or has little loss, is the plasmon at 19.64 eV.", "Up to 8 eV, the mean ε₂ of the transitions between bands has a local peak of 74 at 0.5 eV. It is already over 1 at 0.3 eV, the lowest energy that is looked at, so no onset is given. A clear window, in which it stays under 1 just above the plasmon, is looked for only where the plasmon lies under 5 eV.", "At 633 nm, depending on the polarisation, the reflectance runs from 50 to 55%, a contrast of 6 points by the unrounded values.", "The absorption of a small sphere of it in water has no strong, clear peak between 0.5 and 5 eV, but rises to 51 μm² per μm³ by 5 eV. The sphere's plasmon needs ε₁ near −3.5 and a small ε₂.", "From 0.54 eV to 0.81 eV, ε₁ is negative for one polarisation and positive for another, and that is the widest of several such stretches. But to count as hyperbolic it has to be larger in size than ε₂ in both, and no such range is 0.05 eV wide. Within that stretch it comes nearest at 0.61 eV, where ε is −8.2 + 54i at 55° from a and 9.7 + 62i at 35° from a.", "The order of its spins splits polarisations that the structure makes alike, so its contrast between polarisations and any hyperbolic range may owe something to that order, and aren't given as values.", "The remaining notes are on the crystal's structure and ground state.", "In its magnetic order, a distortion strains the crystal by up to 1.1%, which is averaged out in the structure that is given."]}, "run_times": {"this_property": ["r²SCAN single point with independent-particle optics (8 atoms, 864 k-points, 116 bands, k·p interpolation between the k-points, spin-polarised): 92 s on 16 vCPUs (AMD EPYC)."]}}